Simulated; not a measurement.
{"formula": "Sc8MgNi2", "space_group": "C2/m", "property": "Bader charges", "method": {"name": "r²SCAN, with Bader's analysis of the density", "program": "our DFT code", "known_error": "In our tests on over 100 crystals, our DFT code's and VASP's mean charges of an element differed by 0.01 e in the median, and by about 0.3 e at most, in perchlorates, where our DFT code's match a calculation with all the electrons."}, "notes": ["Sites are numbered by element in the order of the structure's list, and are given only where an element's atoms differ by 0.05 e or more.", "A Bader charge is not an oxidation state: in a salt it's usually smaller, and in an alloy it also counts how the atoms share the space.", "Our own script averages the atoms' charges, and gives any maximum of the density on a bond between two like atoms of a non-metal or metalloid to those atoms.", "Electrons between the atoms, as in an electride, count as an atom's unless the density has a maximum there.", "The remaining notes are on the crystal's structure and ground state.", "r²SCAN can give a metal moments that are too large, or that the real one lacks, and can choose the wrong order."], "values": {"mean_charges_e": {"Sc": 0.79, "Mg": -0.91, "Ni": -2.71}, "charges_of_unlike_sites_e": {"Sc1": 1.19, "Sc2": 0.99, "Sc3": 0.67, "Sc4": 0.31}, "mean_basin_volumes_Å3": {"Sc": 18.8, "Mg": 30.8, "Ni": 30.1}}, "structure": {"cell": {"a": 16.446, "b": 3.302, "c": 9.096, "beta": 102.35}, "sites": [["Sc", "4i", 0.1572, 0, 0.5162], ["Sc", "4i", 0.1728, 0, 0.8988], ["Sc", "4i", 0.3473, 0, 0.7946], ["Sc", "4i", 0.4776, 0, 0.3191], ["Mg", "2a", 0, 0, 0], ["Ni", "4i", 0.2736, 0, 0.2752]], "relaxed_in": "r²SCAN", "starting_structure": "a calculated one from the Alexandria database"}, "ground_state": {"method": "r²SCAN", "program": "our DFT code", "energy_above_hull_meV_per_atom": 38, "magnetic_order": "antiferromagnetic"}, "run_times": {"this_property": ["Our DFT code, r²SCAN single point with Bader charges (22 atoms, 225 k-points, spin-polarised): 3.8 min on 16 vCPUs (AMD EPYC)."]}}